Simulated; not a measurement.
{"formula": "ScAlO3", "space_group": "Pnma", "property": "lattice thermal conductivity", "of": {"temperature_K": 600}, "method": {"name": "the phonons' Boltzmann equation with three-phonon, four-phonon and isotope scattering, and wave-like tunnelling between branches, on forces from r²SCAN", "program": "The DFT code, phono3py 4.13 and FourPhonon 1.3, with our own scripts for the force constants", "known_error": "In our test of r²SCAN near 300 K on 44 crystals that are bonded in three dimensions, it lay typically 13% above single crystals' measured values and 50% above polycrystals', and one in ten was off by a factor of 2."}, "notes": ["The conductivity is a mean over directions, for the perfect lattice as it is at 0 K, whether or not that survives to this temperature.", "The force constants were fitted to the forces in 70 randomly displaced supercells, with Born charges found by perturbation theory with r²SCAN.", "The strongest bonds set the cubic forces' share, which says little of a loosely held atom.", "The carriers' medians are weighted by the heat that each mode carries, and that of the free path needn't be the product of the other two. These medians follow whichever modes still carry the heat, so more scattering can raise them.", "Branches are counted from the lowest at each wavevector.", "The phonons' mesh has 315 wavevectors, and a listed mode's share of the heat is that of all its equivalent wavevectors together. The modes nearest Γ also stand for the longer waves that the mesh misses, so their shares, and those of the lowest frequencies, depend on the mesh.", "Tunnelling between branches is in the conductivity, and is left out of the shares of the heat and of the medians. Tunnelling isn't calculated again for any figure in grains, with one isotope or without four-phonon scattering.", "The grains' walls are taken to scatter every phonon.", "Wavevectors q are in the reciprocal axes of the conventional cell.", "The remaining notes are on the crystal's structure and ground state.", "The gap in r²SCAN is typically 20 to 30% too narrow, by our tests."], "structure": {"cell": {"a": 5.223, "b": 7.211, "c": 4.928}, "sites": [["Sc", "4c", 0.0695, 0.25, 0.4783], ["Al", "4a", 0, 0, 0], ["O", "4c", 0.4555, 0.25, 0.6208], ["O", "8d", 0.1948, 0.5617, 0.6916]], "relaxed_in": "r²SCAN", "starting_structure": "a measured one from the Crystallography Open Database"}, "values": {"conductivity_W_per_m_K": 5.8, "conductivity_by_axis_W_per_m_K": {"a": 5.8, "b": 5.4, "c": 6.2}, "isotopically_pure_conductivity_W_per_m_K": 5.8, "conductivity_in_100_nm_grains_W_per_m_K": 4.8, "lattice_thermal_diffusivity_mm2_per_s": 1.4, "isochoric_heat_capacity_MJ_per_m3_K": 4.04, "heat_carriers": {"median_free_path_nm": 15, "median_speed_km_per_s": 4.9, "median_lifetime_ps": 2.4, "percent_of_heat_capacity_that_carries_half_the_heat": 0.56}, "frequency_below_which_heat_is_carried_cm-1": {"50%": 114, "90%": 427}, "percent_of_heat_by_frequency_cm-1": {"0 to 100": 41, "100 to 200": 33, "200 to 300": 8, "300 to 400": 7, "400 to 500": 4, "500 to 600": 4, "over 600": 3}, "percent_of_heat_by_branch": {"1": 20, "2": 23, "3": 25, "4": 4, "5": 1, "6": 1, "7 to 60": 27}, "modes_that_carry_the_most_heat": [{"branch": 3, "at": "q = (1/7, 0, 0)", "equivalent_wavevectors": 2, "frequency_cm-1": 93, "speed_km_per_s": 9.9, "lifetime_ps": 7.7, "percent_of_heat": 4.4}, {"branch": 3, "at": "q = (0, 0, 1/9)", "equivalent_wavevectors": 2, "frequency_cm-1": 74, "speed_km_per_s": 9.6, "lifetime_ps": 10, "percent_of_heat": 4.3}, {"branch": 1, "at": "q = (1/7, 0, 1/9)", "equivalent_wavevectors": 4, "frequency_cm-1": 67, "speed_km_per_s": 5.5, "lifetime_ps": 12, "percent_of_heat": 3.4}, {"branch": 3, "at": "q = (0, 1/5, 1/9)", "equivalent_wavevectors": 4, "frequency_cm-1": 108, "speed_km_per_s": 8.6, "lifetime_ps": 4.6, "percent_of_heat": 3.2}, {"branch": 3, "at": "q = (1/7, 1/5, 0)", "equivalent_wavevectors": 4, "frequency_cm-1": 129, "speed_km_per_s": 9.4, "lifetime_ps": 3.5, "percent_of_heat": 3.0}, {"branch": 2, "at": "q = (1/7, 1/5, 1/9)", "equivalent_wavevectors": 8, "frequency_cm-1": 84, "speed_km_per_s": 5.4, "lifetime_ps": 5.8, "percent_of_heat": 2.8}, {"branch": 2, "at": "q = (0, 0, 1/9)", "equivalent_wavevectors": 2, "frequency_cm-1": 41, "speed_km_per_s": 5.3, "lifetime_ps": 22, "percent_of_heat": 2.7}, {"branch": 1, "at": "q = (0, 1/5, 0)", "equivalent_wavevectors": 2, "frequency_cm-1": 50, "speed_km_per_s": 5.4, "lifetime_ps": 15, "percent_of_heat": 2.6}], "heat_capacity_weighted_anharmonic_linewidth_percent_of_frequency": 2.9, "cubic_forces_at_classical_thermal_displacements_percent_of_harmonic": 16, "four_phonon_percent_of_heat_carrying_phonons_scattering": 12, "tunnelling_percent_of_conductivity": 19}, "ground_state": {"method": "r²SCAN", "program": "dft", "energy_above_hull_meV_per_atom": 14, "magnetic_order": "none"}, "notes_on_the_results": {"notes": ["The conductivity would be 12% higher without four-phonon scattering, and unchanged in the relaxation-time approximation.", "Our own correction for the longest sound waves, which phono3py's mesh samples poorly, gives 14% of the conductivity.", "A separate calculation of its harmonic spectrum, by frozen waves, found no imaginary mode at its own wavevectors."]}, "run_times": {"this_property": ["Drawing of randomly displaced supercells: 2 s on 4 vCPUs (AMD EPYC).", "r²SCAN single point, 20 runs: from 20 s (60 atoms, 2×2×2 k-mesh) to 36 s (80 atoms, 4 k-points) on 4 vCPUs (AMD EPYC), summing to 8.8 min.", "r²SCAN single point, 54 runs: from 9 s (80 atoms, 2×2×2 k-mesh) to 98 s (100 atoms, 4 k-points) on 16 vCPUs, summing to 25 min.", "r²SCAN DFPT permittivity and Born charges with their ground state (20 atoms, 72 k-points): 88 s on 16 vCPUs (Intel Xeon).", "phono3py and FourPhonon, phonon Boltzmann transport with three-phonon scattering and randomly sampled four-phonon processes, after a fit of force constants to given forces (20 atoms, 315 three-phonon q-points): 5.8 min on 16 vCPUs (Intel Xeon).", "Together these used 9.1 vCPU-hours."]}}